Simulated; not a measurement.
{"formula": "MgTi2MnIr2Al2", "space_group": "P-4m2", "property": "magnetic moments under pressure", "method": {"name": "r²SCAN, from cells of slightly less and more volume with the shape and atoms relaxed, at 0 K", "program": "dft", "known_error": "In our tests of r²SCAN on three strongly magnetic metals, the net moment's fall with pressure was within 12% of the measured one in two of them, but three times too small in YFe₂, and in 29 crystals whose d ln m/d ln V was 1 or more, another meta-GGA found no magnetic order in half, and typically differed by a factor of two in the rest."}, "notes": ["The values leave out spin–orbit coupling.", "The remaining notes are on the crystal's structure and ground state.", "r²SCAN can give a metal moments that are too large, or that the real one lacks, and can choose the wrong order."], "values": {"log_moment_slope_with_log_volume": 0.7, "hydrostatic_bulk_modulus_GPa": 163}, "structure": {"cell": {"a": 4.379, "c": 6.158}, "sites": [["Mg", "1a", 0, 0, 0], ["Ti", "2g", 0, 0.5, 0.2554], ["Mn", "1c", 0.5, 0.5, 0.5], ["Ir", "1b", 0.5, 0.5, 0], ["Ir", "1d", 0, 0, 0.5], ["Al", "2g", 0, 0.5, 0.7439]], "relaxed_in": "r²SCAN", "starting_structure": "a calculated one from the Open Quantum Materials Database"}, "ground_state": {"method": "r²SCAN", "program": "dft", "energy_above_hull_meV_per_atom": 13, "magnetic_order": "antiferromagnetic"}, "notes_on_the_results": {"notes": ["With 2% less and more volume (steps of 0.02 in ln V), and the shape and atoms relaxed, in the same magnetic order, the pressure changes by +3.37 and −3.13 GPa, which is a bulk modulus of 163 GPa. Each 1% of volume changes a by 0.33% and c by 0.33%.", "The integral of the spin density's size, which is 0.54 μB per atom, changes by −1.49% when squeezed and by +1.30% when stretched, so d ln m/d ln V is 0.70."]}, "run_times": {"this_property": ["r²SCAN relaxation in a fixed cell, 5 runs (16 atoms, 360 k-points, spin-polarised): from 20 s to 37 s (both of those: 2 steps) on 16 vCPUs (AMD EPYC), summing to 2.5 min."]}}